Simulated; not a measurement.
{"formula": "Y4SbSe3", "space_group": "Cmmm", "property": "plasma frequency and Fermi velocity", "method": {"name": "r²SCAN+rVV10", "program": "The DFT code and BoltzTraP2 26.3.1", "known_error": "In our tests on 28 metals, its plasma frequencies missed the measured ones by 13% in the median and were mostly too high, most of all in the magnets Fe and FeSn, at 1.7 and 2.6 times the measured."}, "notes": ["BoltzTraP2 interpolated the bands from 3372 irreducible k-points. The sums over the Fermi surface are at 300 K, without spin–orbit coupling. The plasma frequency is Drude's, unscreened. All electrons are taken to have one mean free path λ, which isn't calculated. Correlations that make electrons heavier are left out."], "structure": {"cell": {"a": 8.295, "b": 11.709, "c": 4.135}, "sites": [["Y", "4g", 0.2376, 0, 0], ["Y", "4j", 0, 0.2436, 0.5], ["Sb", "2c", 0.5, 0, 0.5], ["Se", "2d", 0, 0, 0.5], ["Se", "4e", 0.25, 0.25, 0]], "relaxed_in": "r²SCAN+rVV10", "starting_structure": "a calculated one from the Alexandria database"}, "values": {"plasma_frequency_eV": 4.06, "rms_fermi_velocity_1e5_m_per_s": 6.14, "resistivity_times_mean_free_path_1e-16_ohm_m2": 19.5, "lowest_plasma_frequency_eV": 3.88, "highest_plasma_frequency_eV": 4.22, "resistivity_times_mean_free_path_along_best_axis_1e-16_ohm_m2": 17.8, "resistivity_times_mean_free_path_along_worst_axis_1e-16_ohm_m2": 21.3}, "ground_state": {"method": "r²SCAN+rVV10", "program": "dft", "energy_above_hull_meV_per_atom": 8, "magnetic_order": "none"}, "notes_on_the_results": {"notes": ["The plasma frequency is 4.22 eV along b, 4.07 along c and 3.88 along a, with a root mean square of 4.06. On their own k-mesh, these sums have 0.42 states per eV and atom at the Fermi level.", "The resistivity times λ is 17.8 × 10⁻¹⁶ Ω m² along b, 19.8 along c and 21.3 along a, with a harmonic mean of 19.5.", "The remaining notes are on the crystal's structure and ground state.", "An estimate puts this formula's other structure higher. It rests on a stored DFT result in the DFT code's r²SCAN, shifted by a fit to the scale of the DFT code's r²SCAN+rVV10. Only the shift depends on a structure that a learned potential relaxed."]}, "run_times": {"this_property": ["r²SCAN+rVV10 single point with band energies, 10 runs (8 atoms, 240 k-points): from 9 s (bands at 74 k-points) to 37 s (bands at 1,686 k-points) on 16 vCPUs (AMD EPYC), summing to 3.3 min.", "BoltzTraP2, band interpolation and Boltzmann transport, 4 runs (8 atoms, 4 bands): from 5 s (74 irreducible k-points) to 11 s (1,233 irreducible k-points) on 4 vCPUs (AMD EPYC), summing to 27 s.", "BoltzTraP2, band interpolation and Boltzmann transport (8 atoms, 4 bands, 3,372 irreducible k-points): 56 s on 32 vCPUs (AMD EPYC).", "Together these used 84 vCPU-minutes."]}}